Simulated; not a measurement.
{"formula": "BaCdP2O7", "space_group": "P-1", "property": "relaxed structure and formation energy", "method": {"name": "r²SCAN", "program": "dft", "known_error": "On oxides and halides in our tests, it missed measured formation enthalpies by 0.07 eV per atom and volumes by 1% on average. Its competing phases and elements may have used any of our builds. Put on one zero, their energies agreed within 0.13 meV per atom in nine of ten, but about one magnetic run in fifty ended in another state."}, "notes": ["A learned potential took the relaxation's first steps, and DFT finished it. No distortion of lower symmetry was looked for, except any that an order of spins or orbitals brings, so the crystal may be unstable against one.", "The hull is built from a list of measured and predicted phases of these elements, in the same method. Most of those were relaxed by a learned potential and then loosely by DFT, which in a few left the potential's cell as it was.", "A label such as P1 counts that element's sites, in the structure's order.", "The formation energy is relative to bcc Ba, hcp Cd, black P (measured enthalpies usually start from red P or else from white P, which lies higher) and O₂ molecules.", "Our list of phases has no other structure of this formula, so none was compared.", "The gap in r²SCAN is typically 20 to 30% too narrow, by our tests."], "structure": {"cell": {"a": 5.667, "b": 7.049, "c": 7.655, "alpha": 78.61, "beta": 89.62, "gamma": 86.54}, "sites": [["Ba", "2i", 0.2352, 0.2356, 0.4365], ["Cd", "2i", 0.2116, 0.3471, 0.9008], ["P", "2i", 0.2797, 0.8337, 0.9052], ["P", "2i", 0.2811, 0.7315, 0.2991], ["O", "2i", 0.0657, 0.6082, 0.3141], ["O", "2i", 0.0893, 0.689, 0.892], ["O", "2i", 0.2308, 0.0313, 0.7904], ["O", "2i", 0.2674, 0.8735, 0.1068], ["O", "2i", 0.2739, 0.8584, 0.4371], ["O", "2i", 0.4755, 0.26, 0.1183], ["O", "2i", 0.4913, 0.3972, 0.6906]], "relaxed_in": "r²SCAN", "before_relaxation": {"source": "a measured one from the Crystallography Open Database", "space_group": "P-1", "cell": {"a": 5.639, "b": 7.047, "c": 7.618, "alpha": 78.36, "beta": 89.8, "gamma": 86.73}, "sites": [["Ba", "2i", 0.2342, 0.235, 0.4343], ["Cd", "2i", 0.2146, 0.3507, 0.9], ["P", "2i", 0.2768, 0.833, 0.9047], ["P", "2i", 0.279, 0.7321, 0.2991], ["O", "2i", 0.064, 0.609, 0.316], ["O", "2i", 0.086, 0.69, 0.894], ["O", "2i", 0.234, 0.022, 0.788], ["O", "2i", 0.265, 0.875, 0.105], ["O", "2i", 0.273, 0.855, 0.437], ["O", "2i", 0.479, 0.263, 0.118], ["O", "2i", 0.495, 0.399, 0.687]]}}, "values": {"formation_energy_eV_per_atom": -2.591, "energy_above_hull_meV_per_atom": 0, "cohesive_energy_eV_per_atom": 5.3, "band_gap_eV": 4.53, "gap_is_direct": false, "least_direct_gap_eV": 4.61, "density_g_per_cm3": 4.7, "volume_Å3_per_atom": 13.6, "magnetic_order": "none", "dimensions_of_bonding": 3, "is_polar": false, "nearest_neighbours_Å": {"P–O": 1.5, "Cd–O": 2.21, "Ba–O": 2.65}, "neighbours": {"Ba": "10 O at 2.65 to 3.10 Å", "Cd": "6 O at 2.21 to 2.53 Å [CdO₆ octahedron, uneven bonds, angles 76 to 107°]", "P1 and P2": "4 O at 1.50 to 1.62 Å", "O1 and O7": "1 P at 1.52 to 1.53 Å, 1 Cd at 2.24 to 2.25 Å (P–O–Cd 122°) and 2 Ba at 2.73 to 3.08 Å", "O2": "1 P at 1.55 Å, 2 Cd at 2.31 and 2.45 Å and 1 Ba at 3.07 Å", "O3": "1 P at 1.50 Å, 1 Cd at 2.53 Å and 1 Ba at 2.81 Å", "O4": "2 P at 1.61 and 1.62 Å (133° apart)", "O5": "1 P at 1.51 Å and 3 Ba (1 at 2.65, 1 at 2.95 and 1 at 3.10 Å)", "O6": "1 P at 1.53 Å, 1 Cd at 2.21 Å (P–O–Cd 124°) and 1 Ba at 2.76 Å"}, "shortest_distances_of_other_pairs_Å": {"Ba–P": 3.46, "Cd–Cd": 3.65, "Ba–Cd": 3.79}, "lowest_mixture_of_other_formulas": [{"formula": "Ba2P2O7", "space_group": "Pnma", "share_of_atoms": 0.5, "formation_energy_eV_per_atom": -3.018, "structure_is_from": "the Materials Project"}, {"formula": "Cd2P2O7", "space_group": "P-1", "share_of_atoms": 0.5, "formation_energy_eV_per_atom": -2.128, "structure_is_from": "the Materials Project"}], "energy_above_that_mixture_meV_per_atom": -17}, "measured": ["Measured at an unlisted temperature: a = 5.639 Å, b = 7.047 Å, c = 7.618 Å, α = 78.36°, β = 89.80° and γ = 86.73° (Zhurnal Neorganicheskoi Khimii 36, 847, 1991; COD 1535774). The relaxed volume is 1.1% larger. In the measured cell, the relaxed fractional coordinates put every atom within 0.08 Å of its measured place.", "Measured: volume 13.45 Å³/atom (diffraction)."], "notes_on_the_results": {"notes": ["Through its 10 O, Ba shares a face with 1 Cd, edges with 4 Ba, 2 Cd and 3 P, and corners with 2 Ba, 1 Cd and 4 P. Through its 6 O, Cd shares a face with 1 Ba, edges with 2 Ba and 1 Cd, and corners with 1 Ba and 6 P. Through its 4 O, P1 shares corners with 3 Ba, 4 Cd and 1 P (P–O–P 133°). Through its 4 O, P2 shares edges with 3 Ba, and corners with 1 Ba, 2 Cd and 1 P (P–O–P 133°).", "The relaxed crystal is itself among the listed phases, one from the Materials Project, and the Materials Project or the COD lists a sample in its space group.", "No moments survive from a start with parallel spins.", "The band gap is indirect, from a point near k = (0.1, −0.4, 0.07) to Γ. The least direct gap lies at Γ. Here k is in the reciprocal axes of the conventional cell."]}, "run_times": {"relaxation_and_ground_state": ["The learned potential PET-MAD, first guess at the structure, which DFT may not use (22 atoms): 15 s on 4 vCPUs (Intel Xeon).", "r²SCAN single point, 2 runs (22 atoms): 10 s (36 k-points, spin-polarised) and 13 s (144 k-points) on 16 vCPUs (AMD EPYC).", "r²SCAN relaxation (22 atoms, 36 k-points, 6 steps): 14 s on 16 vCPUs (AMD EPYC).", "r²SCAN single point with band energies, 2 runs (22 atoms, 36 k-points): 11 s (bands at 22 k-points) and 18 s (bands at 101 k-points) on 16 vCPUs (AMD EPYC).", "Together these used 19 vCPU-minutes."]}}